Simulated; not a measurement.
{"material": "amorphous Zn₇₅Si₁₇Sn₈ oxide", "nominal_atomic_percent": {"O": 55.56, "Si": 7.56, "Sn": 3.56, "Zn": 33.33}, "how_its_cells_were_made": "The learned potential PET-MAD-S 1.6 cooled 6 melts of about 99 atoms (starting temperature 2500 to 3500 K) at 54 to 77 K/ps, with its pressure corrected to DFT's, to 45% of their starting temperature, and then to 300 K in a few ps. VASP, in r²SCAN+rVV10 without spin, then relaxed each glass's atoms and volume at 0 K. Springs kept the hot anions from pairing. So fast a quench leaves more disorder than a real glass has, and the composition may really crystallise or unmix.", "cell": "Number 6 of 6. One cell's values scatter about the glass's.", "atoms_in_the_cell": {"O": 55, "Si": 8, "Sn": 3, "Zn": 33}, "structure": {"method": "A learned potential's quench, last relaxed in r²SCAN+rVV10 by our DFT code.", "cubic_cell_side_angstrom": 10.629, "positions_angstrom": {"O": [[2.14, 6.17, 2.67], [9.46, 9.43, 1.08], [5.62, 6.37, 6.11], [6.54, 0.24, 10.35], [3.06, 10.51, 6.59], [7.57, 4.7, 5.2], [0.94, 1.59, 10.25], [8.08, 5.54, 8.52], [4.77, 7.52, 3.75], [10.41, 5.65, 3.94], [4.05, 10.07, 9.52], [10.05, 4.05, 7.02], [4.8, 4.53, 8.35], [10.52, 7.08, 8.99], [4.35, 7.77, 1.03], [6.79, 9.31, 5.6], [0.66, 4.17, 9.57], [9.56, 2.71, 4.44], [4.68, 0.16, 1.68], [0.59, 3.9, 2.08], [3.65, 8.08, 6.75], [1.74, 8.58, 5.07], [3.14, 6.83, 9.21], [8.42, 1.43, 1.67], [5.91, 2.9, 1.84], [9.69, 9.81, 4.41], [1.56, 1.61, 7.79], [4.36, 4.12, 4.34], [5.69, 5.49, 2.26], [2.91, 5.23, 6.35], [4.85, 0.01, 4.4], [1.77, 3.7, 4.57], [9.32, 1.51, 6.97], [6.9, 2.89, 7.43], [3.2, 1.71, 3.18], [3.35, 4.09, 0.91], [4.65, 1.97, 9.31], [8.43, 9.61, 8.53], [1.28, 1.08, 5.18], [6.49, 4.59, 10.56], [8.15, 4.46, 2.08], [2.78, 9.68, 2.95], [7.31, 7.75, 0.58], [3.43, 2.52, 6.22], [0.41, 0.74, 2.57], [8.79, 2.33, 9.45], [10.44, 6.35, 1.42], [7.0, 10.05, 3.06], [7.92, 7.36, 3.33], [1.19, 9.05, 7.64], [7.12, 1.32, 4.98], [8.94, 7.32, 6.52], [5.85, 7.53, 8.51], [6.02, 0.24, 7.86], [1.67, 9.49, 10.56]], "Si": [[6.49, 10.56, 4.51], [3.13, 3.99, 5.36], [2.35, 9.02, 6.5], [5.31, 0.47, 9.31], [6.63, 4.34, 1.56], [2.31, 1.29, 6.39], [3.9, 0.26, 3.08], [0.64, 5.5, 2.57]], "Sn": [[4.17, 6.23, 7.59], [8.08, 2.87, 5.84], [10.53, 2.61, 8.54]], "Zn": [[6.09, 7.8, 2.23], [7.57, 3.76, 9.09], [2.22, 0.35, 9.31], [0.27, 0.08, 0.74], [7.91, 0.94, 8.31], [7.03, 6.52, 9.8], [9.87, 8.59, 7.79], [4.55, 8.13, 9.78], [6.54, 1.01, 1.57], [5.5, 5.67, 4.26], [2.85, 7.72, 3.68], [5.0, 2.77, 7.48], [9.95, 0.82, 5.32], [0.99, 9.98, 3.84], [0.07, 4.22, 5.24], [3.71, 5.99, 1.39], [8.45, 5.55, 3.69], [5.15, 8.24, 5.46], [7.38, 6.0, 6.74], [6.76, 9.05, 7.63], [3.3, 9.45, 0.98], [4.16, 3.25, 2.57], [1.59, 7.97, 9.35], [9.31, 2.87, 2.39], [1.31, 2.22, 3.35], [9.87, 5.85, 7.63], [8.96, 10.55, 2.69], [8.58, 8.3, 4.88], [1.59, 3.28, 0.42], [10.52, 5.71, 10.29], [7.97, 9.5, 10.46], [8.99, 7.66, 1.7], [4.59, 3.8, 10.1]]}}, "density": {"method": "The volume that VASP's r²SCAN+rVV10 gave after the learned potential's quench.", "known_error": "It was 4% from the measured density (root mean square) in 45 oxide glasses and dense films.", "g_per_cm3": 5.0}, "thermal_conductivity": {"method": "Calculated by the harmonic theory of Allen and Feldman, in r²SCAN+rVV10 without spin, by our plane-wave PAW DFT code. That relaxed the cell's atoms again at its volume, to 0.003 eV/Å, and found its force constants by perturbation theory, at 500 eV and Γ. They were interpolated to 4×4×4 wavevectors, with the long-ranged forces of the Born charges. A mode's diffusivity sums its couplings to the others by the heat flux, and we gave that sum's delta function a Gaussian's standard deviation of 1.1 meV, which is four spacings of the lower half of the modes. The modes have Bose–Einstein statistics, and the structure is frozen at every temperature. Anharmonicity, the long free paths of sound waves, any electrons' heat and a film's interfaces are left out.", "known_error": "It usually reads low, and it failed its check on films. For about 55 bulk oxide glasses at room temperature, it gave a median 0.8 of the measured value, and 0.65 to 1.1 for eight in ten. About a quarter of those were measured as diffusivities, which we multiplied by our own heat capacities. For 19 oxide and nitride films the median was 0.8 too, but that range was 0.5 to 1.6, and it predicted the changes between one laboratory's films no better than assuming none. In–Zn and In–Ga–Zn oxides read 0.45 to 0.75, and no oxide of Hf or Zr could be checked. Other temperatures are nearly unchecked, and the cold values can be much lower still, as Si₃N₄'s was at 100 K.", "cautions": ["Some of these results are doubtful; see the notes after them."], "at_300_k_w_per_m_k": 0.71, "along_x_y_and_z_at_300_k_w_per_m_k": [0.708, 0.724, 0.699], "by_temperature_w_per_m_k": {"100 K": 0.424, "150 K": 0.544, "200 K": 0.621, "250 K": 0.674, "300 K": 0.71, "400 K": 0.755, "500 K": 0.78, "600 K": 0.796}, "notes_on_the_results": {"cautions": ["In this cell, some interpolated modes away from Γ are imaginary, and are left out."]}}, "dielectric_response": {"method": "Perturbation theory in r²SCAN+rVV10 by our DFT code, on a shifted 2×2×2 mesh, with the ions' part from the harmonic modes at Γ. One soft mode can dominate that part in a cell.", "known_error": "These weren't themselves checked against measurements. In 356 oxide cells both constants were a median 2% above those of a method in VASP, whose static constant erred by about 25% against measured oxides. That one was 1.6 to 1.8 times too high for five of nine films with much La or Zr, and only 0.4 to 0.6 of the four highest measured constants, those of Nb₂O₅, SrTa₂O₆, LaLuO₃ and a bismuth borate.", "electronic_dielectric_constant": 3.62, "static_dielectric_constant": 12.6, "mean_born_charges_e": {"O": -1.94, "Si": 3.24, "Sn": 3.84, "Zn": 2.09}}, "run_times": ["r²SCAN+rVV10 relaxation, perturbation theory with a field and Allen–Feldman sums in our DFT code (99 atoms): 749 s on 16 vCPUs (AMD EPYC)."]}